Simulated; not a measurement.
{"formula": "C12H9BrN2", "space_group": "P-1", "property": "refractive index and optical absorption", "method": {"name": "r²SCAN+rVV10 by independent particles, moved to HSE06's gap, without excitons, local fields, phonons or spin–orbit coupling", "program": "dft", "known_error": "In our tests on three crystals of molecules or rare-gas atoms the refractive index was 6 to 9% too high, partly because their relaxed cells are denser than the measured ones."}, "notes": ["Local fields, which are strong in a molecule or a molecular ion, would lower the index most along its bonds, and can halve the birefringence.", "The onsets rest on HSE06's gap, which is too narrow in such crystals, and leave out excitons, which lower a real edge and so take back much of that error, or reverse it. In our two tests, that gap lay 0.3 and 0.4 eV above the measured edge of absorption.", "Coordinates of k are in the reciprocal axes of the conventional cell.", "The remaining notes are on the crystal's structure and ground state.", "In a crystal of molecules, the gap in r²SCAN+rVV10 was typically 35 to 45% narrower than by G₀W₀ in our tests."], "caution": "Some of these results are doubtful; see the notes after them.", "structure": {"cell": {"a": 4.953, "b": 9.426, "c": 11.452, "alpha": 76.83, "beta": 78.45, "gamma": 78.11}, "sites": [["C", "2i", 0.0491, 0.2579, 0.3491], ["C", "2i", 0.0665, 0.7861, 0.064], ["C", "2i", 0.0886, 0.2885, 0.128], ["C", "2i", 0.1002, 0.8114, 0.851], ["C", "2i", 0.1253, 0.3093, 0.9232], ["C", "2i", 0.1174, 0.2899, 0.4527], ["C", "2i", 0.1318, 0.8444, 0.6383], ["C", "2i", 0.1599, 0.3283, 0.2308], ["C", "2i", 0.1822, 0.8477, 0.949], ["C", "2i", 0.2849, 0.3943, 0.4384], ["C", "2i", 0.3304, 0.4343, 0.2188], ["C", "2i", 0.3865, 0.468, 0.3218], ["H", "2i", 0.0336, 0.2337, 0.5423], ["H", "2i", 0.121, 0.8102, 0.1438], ["H", "2i", 0.2212, 0.3559, 0.8327], ["H", "2i", 0.2232, 0.8991, 0.5493], ["H", "2i", 0.3302, 0.9232, 0.9321], ["H", "2i", 0.3337, 0.9521, 0.7207], ["H", "2i", 0.3374, 0.4191, 0.518], ["H", "2i", 0.4143, 0.4889, 0.1287], ["H", "2i", 0.508, 0.5544, 0.3131], ["N", "2i", 0.2006, 0.3473, 0.0146], ["N", "2i", 0.2035, 0.8725, 0.7336], ["Br", "2i", 0.4264, 0.8787, 0.3049]], "relaxed_in": "r²SCAN+rVV10", "starting_structure": "a measured one from the Crystallography Open Database"}, "values": {"refractive_index_at_long_wavelengths": 1.94, "electronic_permittivity": 3.78, "refractive_index_at_589_nm": 2.06, "refractive_index_at_589_nm_by_polarisation": {"at 49° from a": 1.61, "at 49° from b": 2.12, "at 19° from c": 2.39}, "birefringence_at_long_wavelengths": 0.63, "birefringence_at_589_nm": 0.782, "abbe_number": 8.5, "onset_of_direct_absorption_at_1_per_μm_eV": 3.02, "onset_above_band_gap_eV": 0.07, "onset_of_direct_absorption_at_10_per_μm_eV": 3.11, "direct_absorption_at_589_nm_per_μm": 0, "efficiency_of_an_ideal_solar_cell_0.5_μm_thick_by_direct_absorption_percent": 4.4}, "ground_state": {"method": "r²SCAN+rVV10", "program": "dft", "energy_above_hull_meV_per_atom": 202, "magnetic_order": "none"}, "notes_on_the_results": {"notes": ["Every transition is moved up by 0.69 eV, which makes the least direct gap 2.97 eV, as in HSE06. That is also its band gap, to within 0.02 eV.", "The transition across r²SCAN+rVV10's least direct gap, at the zone-boundary point k = (0.5, 0.5, 0), is forbidden or nearly so: its Kane energy 2|p|²/m is under 0.01 eV. The first transition at that point whose mean Kane energy is 1 eV or more lies 1.06 eV higher.", "Some polarisation reaches 1 per μm at 2.99 eV, and at 3.17 eV all of them do, a spread of 0.18 eV. The first polarisation lies perpendicular to the ab plane and the last at 18° from b, 82° apart.", "Up to 10 eV, the mean ε₂, smoothed by 0.1 eV, has 6 peaks, of which the lowest in energy and the most prominent are 2.4 at 3.3 eV, 3.7 at 4.1 eV, 4.7 at 4.7 eV and 3.8 at 5.2 eV.", "Sunlight (AM1.5G) offers 2.1 mA/cm² above the band gap of 2.95 eV, of which a film 500 nm thick on a mirror, with no reflection at its front, absorbs 1.8. With only the radiative loss of a perfect absorber with that gap, a film's efficiency would be 4.4%.", "Spin–orbit coupling, which is left out, narrows the band gap by 0.05 eV, and may move the onsets by as much.", "The remaining notes are on the crystal's structure and ground state.", "Its volume ends 6% smaller than in the measured structure from which it began. The calculation leaves out thermal and zero-point expansion."]}, "run_times": {"this_property": ["HSE06 single point with band energies (48 atoms, 20 k-points, bands at 7 k-points): 46 s on 32 vCPUs (Intel Xeon).", "r²SCAN+rVV10 single point with independent-particle optics (48 atoms, 36 k-points, 18-point k-mesh for the optics, 194 bands, k·p interpolation between the k-points): 33 s on 16 vCPUs (Intel Xeon).", "r²SCAN+rVV10 single point with independent-particle optics (48 atoms, 36 k-points, 1 k-point for the optics, 63 empty bands): 44 s on 16 vCPUs (Intel Xeon).", "Together these used 45 vCPU-minutes."]}}